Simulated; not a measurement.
{"formula": "NaPO3", "space_group": "P-1", "property": "point defect", "of": {"defect": "interstitial Li"}, "method": {"name": "DD-RSH-CAM supercell at one k-point, with the atoms held where r²SCAN left them after a search in PBEsol, and corrected for its size", "program": "VASP 6.6.1, with our DFT code for the band gap and the permittivities, and pydefect 0.10.1 for the correction"}, "notes": ["Charges from +1 to −1 were calculated, in a supercell of 90 atoms whose images lie 10.0 Å apart. There, at one mean-value k-point, away from Γ, VASP relaxed six defect structures with PBEsol, and then, with r²SCAN, the best at each charge that the defect held. A relaxation stops, often at its first step in the second functional, once it is predicted to gain under 4 meV more in the first or 8 meV in the second, and that gain is counted. One that runs out of steps may have up to 50 meV left. The size correction (after Kumagai and Oba) uses a static permittivity of 4.6 to 5.8 by axis.", "Only its likeliest places were calculated, so a lower one may have been missed. Only the nearest neighbours are listed, so longer bonds may be left out.", "In our tests on nine oxides of Zn, Cd or main-group metals, DD-RSH-CAM's gap was always wider than the measured one, by 0.7 eV on average. So this gap may be too wide, and levels may lie nearer one edge or both than is given.", "The remaining notes are on the crystal's structure and ground state.", "The gap in r²SCAN is typically 20 to 30% too narrow, by our tests."], "caution": "Some of these results are doubtful; see the notes after them.", "values": {"host_band_gap_eV": 10.43, "stable_charges": [1, 0], "further_charges_may_be_stable": true, "transition_levels": [{"charges": "+1/0", "above_valence_band_eV": 8.7, "below_conduction_band_eV": 1.73}]}, "structure": {"cell": {"a": 7.017, "b": 7.066, "c": 7.832, "alpha": 93.61, "beta": 103.12, "gamma": 90.01}, "sites": [["Na", "2i", 0.0551, 0.2516, 0.2799], ["Na", "2i", 0.256, 0.4769, 0.0148], ["Na", "2i", 0.4215, 0.7434, 0.7017], ["P", "2i", 0.0405, 0.7369, 0.3187], ["P", "2i", 0.2806, 0.9461, 0.1162], ["P", "2i", 0.3792, 0.2644, 0.6784], ["O", "2i", 0.0431, 0.5623, 0.2016], ["O", "2i", 0.1271, 0.7334, 0.5099], ["O", "2i", 0.132, 0.9133, 0.2424], ["O", "2i", 0.1772, 0.1839, 0.7105], ["O", "2i", 0.2424, 0.8062, 0.962], ["O", "2i", 0.2755, 0.1541, 0.0956], ["O", "2i", 0.3658, 0.2694, 0.4873], ["O", "2i", 0.4415, 0.4381, 0.7968], ["O", "2i", 0.4893, 0.9124, 0.247]], "relaxed_in": "r²SCAN", "starting_structure": "a calculated one from the Materials Project"}, "ground_state": {"method": "r²SCAN", "program": "our DFT code", "energy_above_hull_meV_per_atom": 0, "magnetic_order": "none"}, "notes_on_the_results": {"notes": ["VASP then ran DD-RSH-CAM on two of the defect's structures and on the perfect cell, with the atoms held. Those are the states that were stable in r²SCAN or might become so, and the hybrid hasn't tested any other charge. The valence-band top is the perfect cell's highest level, moved by r²SCAN's step from its k-point to the true top, and the gap of 10.4 eV is DD-RSH-CAM's by our DFT code. DD-RSH-CAM's share of exact exchange falls from 100% at short range to 44% at long range, which is the inverse of the crystal's electronic permittivity, and is half way between at 0.3 Å.", "As the Fermi level rises through the gap, the defect's charge goes from +1 to 0. (+1/0) lies 8.70 eV above the valence-band top and 1.73 eV below the conduction-band bottom. No negative state was found to be stable in the gap (but no starting structure put a second electron into the first one's distortion).", "Counting from the valence-band top, the study from r²SCAN's energies, in HSE06's gap of 7.2 eV, has (+1/0) at 4.89 eV. That puts (+1/0) 2.31 eV below HSE06's conduction-band bottom. That study's energy at a charge of 0 isn't plain r²SCAN's, whose self-interaction tends to spread a carrier. The trapped electron's energy is taken from its orbital, as calculated in the same structure without that carrier. Not all of that study's levels are settled.", "At a charge of +1, it has 3 O at 1.88 to 2.16 Å. At a charge of 0, with one unpaired electron and 88% of the atoms' spin on one P and two O, it has 4 O at 1.89 to 2.09 Å, and one O atom has moved 0.8 Å towards it.", "At a charge of 0, DD-RSH-CAM leaves a force of 1.0 eV/Å, net of any in the perfect cell, on an atom, so that state might gain up to some tenths of an eV by relaxing. With self-interaction taken out, the study in r²SCAN traps an electron 2.31 eV from the conduction-band bottom, at a charge of 0. Methods can differ by half an eV or more on such a carrier, even on one structure."], "on_the_method": {"known_error": "This sort of defect wasn't checked systematically, but donors' levels deeper than 0.1 eV were 0.4 eV from measured ones on average, and anion vacancies' 0.2 eV."}}, "run_times": {"this_property": ["Our DFT code, r²SCAN DFPT permittivity and Born charges with their ground state (30 atoms, 24 k-points, further k-points of its own for the field's response): 19 s on 16 vCPUs (AMD EPYC).", "Our DFT code, RPA@r²SCAN dielectric matrix at one q-point with its ground state (30 atoms, 2 k-points, 1,574 empty bands, 150 eV screening cutoff): 51 s on 16 vCPUs (AMD EPYC).", "Our DFT code, DD-RSH-CAM single point (30 atoms, 18 k-points): 85 s on 16 vCPUs (AMD EPYC).", "Our DFT code, DD-RSH-CAM's screened stand-in single point with band energies (30 atoms, 18 k-points, bands at 1 k-point): 1.7 min on 16 vCPUs (AMD EPYC).", "Our DFT code, r²SCAN single point (30 atoms, 24 k-points): 26 s on 4 vCPUs (Intel Xeon Platinum 8259CL).", "Our DFT code, HSE06 single point with band energies (30 atoms, 18 k-points, bands at 1 k-point): 1.8 min on 16 vCPUs (AMD EPYC).", "Our DFT code, r²SCAN single point with band energies (30 atoms, 48 k-points, bands at 4 k-points): 10 s on 16 vCPUs (AMD EPYC).", "Our DFT code, r²SCAN DFPT Γ-point phonons, permittivity and Born charges with their ground state (30 atoms, 24 k-points, further k-points of its own for the field's response): 53 s on 16 vCPUs (AMD EPYC).", "pydefect, finite-size charge corrections, 15 runs: 2 to 6 s each on 4 vCPUs (AMD EPYC), summing to 48 s.", "Its runs, timed or not, include those on the perfect crystal, and the semilocal search for the defect's structures."]}}